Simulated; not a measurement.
{"film": "amorphous In–Ti oxide (In:Ti = 5:1)", "defect": "an oxygen vacancy", "series": "Oxygen vacancies in amorphous In–Ti oxide (In:Ti = 5:1), from site to site", "method": "Plane-wave PAW DFT in our DFT code, at the one k-point (¼, ¼, ¼) and at the film's own fixed lattice. r²SCAN found the structures, with the middle of a smooth cutoff at 330 eV in the searches and then at 540 eV. HSE06, DD-PBE0 and HISS are single points at those structures, at 510 eV. DD-PBE0 has 1/ε∞ = 0.24 of exact exchange, by the film's calculated ε∞, and HISS is a double range-separated hybrid. An even number of electrons was relaxed without spin, and then tested for a lower magnetic state in r²SCAN, but in the hybrids' single points only at saddles with a narrow gap, and where Ti has about a fifth or more of r²SCAN's highest filled level. \"HSE06, relaxed\" is no single point, but has each structure converged again in HSE06. At each charge DFT relaxed starting structures about the site, and for a full shell that stayed there a learned potential proposed more. The lowest form at the site was taken, which needn't be the lowest in the cell. Where hops were searched, it then settled, step by step, into any lower minimum that it reaches with its electrons kept, either over less than 0.2 eV or, if that minimum is no hop away, by a way no higher than its lowest hop. Values are for the settled form unless they say otherwise. No search was made for single electrons on one or two Ti ions, which r²SCAN may not hold. A vacancy lies at that O site of the perfect film which is left over when all O are matched to those by the least movement, so it can move while trapped electrons stay on some of the same metals. An ionised one often settles at another site, and its main level then includes that move. Annealing, which wasn't done, would let an ionised one find lower sites and the glass close up further about it, and so raise its levels. Where no other start held two electrons, some moved metals or an O by 1 to 3 Å to make room for them, and how fast such a form arises is unknown. A formation energy has the Fermi level at the conduction edge, counts O from ½O₂ and H from ½H₂ at rest, and has Kumagai and Oba's correction for a charge's images. A level (q/q′) is the Fermi level at which those charges tie. Levels are counted from the same method's conduction edge in the perfect cell, with its atoms at rest, so a negative one is in the gap and a positive one in the band. That edge is at Γ, from a 2×2×2 mesh. Electrons that spread over more than a quarter of the atoms are the band's, and give no value. Atoms' shares and charges, lengths and harmonic wavenumbers are r²SCAN's. A free energy adds the ideal gas and three modes for each atom that comes or goes, and no other change in the film's vibrations or edges. To see whether the glass itself had relaxed, each full shell's form was undone, with any missing O put back in the best of up to 25 holes. A form one hop away wasn't, and may include such a gain. It's the end of one of the lowest few hops, and others may end lower. A metal counts as bonded to O and to H within 2.65 and 2.45 Å for In and 2.55 and 2.3 Å for Ti. A bond to O is broken or made if it passes that by 0.15 Å on both sides. Coordinates are in Å from the O, the vacant site, the H or the middle of two H.", "film's_making": "The film is modelled by 6 cubic and periodic cells of 155 atoms, with no surface and no hydrogen of their own. They're fully oxidised (In at +3, Ti at +4), so no cation dopes them, and they have no carriers. A learned potential cooled each from a melt, at 30 K/ps from 1,900 to 700 K, at no pressure. Its cations began mixed at random, and cells so small can't show whether they would separate. 1 more of this film's cells was dropped for beginning to crystallise. r²SCAN relaxed the cells to zero pressure, though a cube keeps a shear stress, mostly of 1 to 2 GPa, and aged them: it put a vacancy (neutral, and +2) or a proton at each O, or a hydride beside each metal atom, relaxed, undid that and relaxed again, and kept forms that were over 0.04 eV lower with no O–O or metal–metal bond. A wider search can still find lower ones. A sputtered or ALD film isn't made so, and its structure may differ.", "known_errors": "A random sample of defects was repeated, across some tens of amorphous oxides of In or Sn with various other cations. At the same structures, 34 r²SCAN levels differed in VASP by 0.03 eV, and 70 formation energies by 0.05 (root mean squares; 2 and 4% of the gap). From each method's conduction edge, 136 levels lay on average 0.53 eV higher in r²SCAN than in the RPA with G₀W₀'s edge, and 0.38 higher in HSE06 (20 and 14% of G₀W₀'s gap). DD-PBE0's and HISS's differed from the RPA's by 2 and 4% of it (root mean squares), though their gaps are 19 and 23% wider. None of those was a one-electron level, or that of a hydroxyl's own search. The following tests are of the same methods in amorphous In–Ga–Zn oxides, and not in this film. At 34 sites r²SCAN's search was repeated with twice the effort and another seed. Of their 60 forms, 49 kept their energy within 0.05 eV. Seven came out lower, by up to 0.4 eV (about 30% of r²SCAN's gap), and four higher, by up to 0.75. Forms in five compositions were relaxed again in cells eight times as large, in r²SCAN at the lower cutoff and with no new search. Some bare vacancies then gave their electrons to the band, and fell by 0.4 to 1.5 eV (30% of r²SCAN's gap or more), so the small cell can hold forms that a film wouldn't. They were all three neutral ones whose filled level lay within 0.3 eV of the conduction edge, three of 13 from there to 0.7, and seven of nine at +1 within 0.6, but none of 13 deeper forms. With electrons kept at the defect, 39 levels moved by 0.05 eV (root mean square; 4% of that gap), and 81 formation energies by 0.06, but 20 others, in which more than five atoms move over 0.5 Å, by 0.18 (15%). Where the ionised vacancy barely stays at its site, how far it settles depends on the search. ", "lab_check": "Nothing that this method gives for defects in this film has been checked against measurements. Against six measured amorphous oxides with Sn or Mg, HSE06's gaps were on average 31% too narrow, and HISS's and DD-PBE0's 12 and 15% off (root mean squares). What follows is of the same method in oxides of In, Ga and Zn alone. We found no measured thermodynamic level or formation energy of this defect in an amorphous film, so those and their trends with composition are unchecked. In crystalline ZnO, each method makes the vacancy deep, with no stable +1 charge, as is observed. Its filled level's depth there was 32% (1.0 eV) less than its absorption peak's energy in HSE06, which misses our bar of 0.8 eV, and 9 to 11% less in DD-PBE0 and HISS. With no bar set, 53 neutral vacancies' filled levels in amorphous InGaZnO₄ were compared with the mean optical depths of states in two sorts of transistor, which were put down to vacancies only by comparison with DFT. On average HSE06's were 17 and 31% too shallow, DD-PBE0's 36 and 13% too deep, and HISS's within 15%. HSE06's gap of amorphous InGaZnO₄ is 21% under measured ones, and DD-PBE0's and HISS's are 8 to 9% over.", "cell": {"atoms": "In50 Ti10 O95", "side_Å": 12.55, "film's_density_g/cm³": 6.37}, "site": "cell 3, site 128 (In3), an O that was chosen at random, apart from its cell's others", "that_O_in_the_perfect_film": {"its_metals_(and_how_many_O_each_has)": "In at 2.04 Å (5 O), In at 2.05 Å (5 O), In at 2.06 Å (6 O)", "Bader_charge_e": -1.25, "electron's_potential_energy_over_the_mean_at_O_eV": 0.29, "atoms_within_3.5_Å_xyz": "O 0.00 0.00 0.00; In -1.35 -1.48 -0.37; In 0.74 1.50 -1.18; In 0.44 -0.18 2.00; O -0.29 -1.48 -2.20; O -2.37 -0.16 1.24; O 2.08 1.26 1.41; O 2.39 0.05 -1.59; O -0.42 2.92 -0.04; O 1.93 -1.75 1.41; O -0.67 1.58 2.56; In 3.21 -0.34 0.51; O -0.73 -3.17 0.81; In 1.78 -1.80 -2.33"}, "cell's_gap_eV": {"r²SCAN": 1.79, "HSE06": 2.72, "DD-PBE0": 3.33, "HISS": 3.63, "HSE06, relaxed": 2.74}, "calculated_static_permittivity_in_the_correction": 18.1, "charges": [{"charge": "+2", "starting_structures": "26", "film's_change": {"furthest_move": "O by 0.86 Å", "move_over_0.5_Å": "5 O", "bonds_broken": "3 In–O and 1 Ti–O", "bonds_made": "2 In–O"}, "atoms_within_3.5_Å_xyz": "In 0.31 -0.34 1.94; O 1.58 1.12 0.88; In 0.86 1.64 -1.12; O -1.81 -0.33 1.15; O -0.28 -1.10 -1.94; In -1.41 -1.80 -0.39; O 1.52 -1.64 0.66; O -0.59 2.79 -0.09; O 2.35 0.17 -1.70; O -0.50 1.51 2.63; In 3.15 -0.31 0.42; In 1.76 -1.76 -2.21", "formation_energy_eV": {"r²SCAN": 2.43, "HSE06": 2.56, "DD-PBE0": 3.12, "HISS": 3.67, "HSE06, relaxed": 2.64}, "of_which_the_images'_correction_in_r²SCAN_eV": 0.27}, {"charge": "+1", "starting_structures": "6, of which 6 gave electrons to the conduction band", "no_form": "r²SCAN found none here, and the hybrids weren't tried."}, {"charge": "0", "starting_structures": "31, of which 8 gave electrons to the conduction band", "trapped_electrons": {"of_the_highest_filled_level": "In with 4 O has 19% (and gains 0.60 e), In with 5 O has 14% (and gains 0.44 e)", "closest_of_those_metals": "In–In at 2.75 Å, against 3.25 in the perfect film"}, "film's_change": {"furthest_move": "O by 0.70 Å", "move_over_0.5_Å": "2 O", "bonds_broken": "1 In–O and 1 Ti–O", "bonds_made": "2 In–O"}, "atoms_within_3.5_Å_xyz": "In -1.16 -1.26 -0.08; In 0.48 -0.28 1.89; In 0.65 1.30 -1.41; O -0.12 -0.82 -2.10; O -0.46 2.59 -0.10; O 2.03 1.23 1.38; O -2.55 -0.15 1.26; O 2.44 0.03 -1.52; O -0.63 1.45 2.52; O 2.03 -1.78 1.31; In 3.30 -0.33 0.50; O -0.78 -3.22 0.88; In 1.80 -1.76 -2.37", "trapped_electrons'_Kohn–Sham_level_eV": {"r²SCAN": -0.71, "HSE06": -1.21, "DD-PBE0": -1.81, "HISS": -1.67, "HSE06, relaxed": -1.27}, "formation_energy_eV": {"r²SCAN": 2.8, "HSE06": 2.56, "DD-PBE0": 2.56, "HISS": 3.07, "HSE06, relaxed": 2.57}}], "level_(+2/0)_from_the_conduction_edge_eV": {"r²SCAN": 0.18, "HSE06": 0.0, "DD-PBE0": -0.28, "HISS": -0.3, "HSE06, relaxed": -0.03}, "stable_charge_at_the_conduction_edge,_before_any_hop": {"r²SCAN": "+2", "HSE06": "+2", "DD-PBE0": "0", "HISS": "0", "HSE06, relaxed": "0"}, "those_methods_agree_on_it": false, "note_on_the_runs": "A run of rough relaxations has up to four, with the time of all and the steps of the longest.", "run_times": ["rough r²SCAN relaxations of a search, in our DFT code, 30 runs (154 to 155 atoms): 106 to 1,297 s each on 4 vCPUs (AMD EPYC, Intel Xeon).", "relaxations with a learned potential, and not DFT, 2 runs (154 atoms): 6 to 7 s each on one shared H100.", "r²SCAN relaxation and single point, in our DFT code, 5 runs (154 to 155 atoms): 410 to 593 s each on 8 vCPUs (Intel Xeon).", "single points in HSE06, DD-PBE0, HISS, with the search for lower states, in our DFT code, 3 runs (154 to 155 atoms): 44 to 60 s each on one H100.", "HSE06 relaxation and single point, in our DFT code (154 atoms): 1,331 s on 16 vCPUs (Intel Xeon).", "HSE06 relaxation and single point, in our DFT code, 2 runs (154 to 155 atoms): 21 to 28 s each on one H100.", "the molecule O₂ in each method, in our DFT code (2 atoms): 331 s on 8 vCPUs (AMD EPYC 9755).", "r²SCAN force constants by finite differences, in our DFT code (155 atoms): 372 s on 8 vCPUs (Intel Xeon).", "single points in r²SCAN, HSE06, DD-PBE0, HISS, with the search for lower states, in our DFT code (155 atoms): 117 s on one H100.", "single points in HSE06, with the search for lower states, in our DFT code (155 atoms): 35 s on one H100."]}